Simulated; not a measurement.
{"formula": "Cs3Li2UBr9", "space_group": "P-3m1", "property": "relaxed structure and formation energy", "method": {"name": "r²SCAN+U (U = 1 eV on uranium)", "program": "dft", "known_error": "On oxides and halides of Ce and uranium in our tests, it missed measured formation enthalpies by 0.04 eV per atom on average."}, "notes": ["A learned potential took the relaxation's first steps, and DFT finished it. No distortion of lower symmetry was looked for, except any that an order of spins or orbitals brings, so the crystal may be unstable against one.", "The values with spin–orbit coupling rest on a further run, with no atom moved and the spins started along c. All the others leave it out.", "The hull is built from a list of measured and predicted phases of these elements, in the same method. Most of those were relaxed by a learned potential and then loosely by DFT, which in a few left the potential's cell as it was.", "The energies of the metals with a U, and of O₂, F₂ and Cl₂, each have a shift that is fitted to measured formation enthalpies.", "A label such as Cs1 counts that element's sites, in the structure's order.", "The formation energy is relative to bcc Cs, bcc Li, uranium's fitted energy and solid Br₂.", "Our list of phases has no other structure of this formula, so none was compared.", "The moments on uranium are the spins alone, without the orbital moment, which opposes the spin and is usually as large or larger. The real moments on uranium, and their order, may be quite different, or they may vanish.", "Uranium has no stable isotope, so this crystal is radioactive.", "The formation energy isn't corrected for spin–orbit coupling.", "In our tests on UO₂, CeO₂ and CeF₃, the gap in r²SCAN+U was about 1 to 3 eV too narrow (against the measured gaps in Chen and Kaltsoyannis, J. Phys. Chem. C 126, 11426, 2022; Lukens et al., Chemical Science, 2023; and Itoh et al., Journal of Luminescence, 2009).", "With spin–orbit coupling a gap in r²SCAN+U is usually too narrow, so it needn't be nearer the real one than the gap without.", "r²SCAN+U can choose the wrong magnetic order, or give one to a crystal that really has none."], "caution": "Some of these results are doubtful; see the notes after them.", "structure": {"cell": {"a": 7.866, "c": 9.86}, "sites": [["Cs", "1a", 0, 0, 0], ["Cs", "2d", "1/3", "2/3", 0.3034], ["Li", "2d", "1/3", "2/3", 0.8981], ["U", "1b", 0, 0, 0.5], ["Br", "3e", 0.5, 0, 0], ["Br", "6i", 0.1666, 0.8334, 0.6635]], "relaxed_in": "r²SCAN+U (U = 1 eV on uranium)", "before_relaxation": {"source": "a calculated one from the Alexandria database", "space_group": "P-3m1", "cell": {"a": 7.987, "c": 10.063}, "sites": [["Cs", "1a", 0, 0, 0], ["Cs", "2d", "1/3", "2/3", 0.3019], ["Li", "2d", "1/3", "2/3", 0.9038], ["U", "1b", 0, 0, 0.5], ["Br", "3e", 0.5, 0, 0], ["Br", "6i", 0.1642, 0.8358, 0.6603]]}}, "values": {"formation_energy_eV_per_atom": -1.868, "energy_above_hull_meV_per_atom": 16, "band_gap_eV": 1.65, "gap_is_direct": false, "least_direct_gap_eV": 1.8, "density_g_per_cm3": 4.3, "volume_Å3_per_atom": 35.23, "magnetic_order": "ferromagnetic", "kind_of_order_is_decided_in_this_method": false, "net_moment_μB_per_formula_unit": 2.0, "band_gap_with_spin_orbit_eV": 1.38, "dimensions_of_bonding": 3, "is_polar": false, "nearest_neighbours_Å": {"Li–Br": 2.48, "U–Br": 2.78, "Cs–Br": 3.76}, "neighbours": {"Cs1": "12 Br (6 at 3.93 and 6 at 4.02 Å) [CsBr₁₂ cuboctahedron]", "Cs2": "12 Br (3 at 3.76, 6 at 3.95 and 3 at 4.22 Å) and 1 Li at 4.00 Å [CsBr₁₂ cuboctahedron]", "Li": "6 Br (3 at 2.48 and 3 at 3.24 Å) [LiBr₆ octahedron, uneven bonds, angles 75 to 105°]", "U": "6 Br at 2.78 Å [UBr₆ octahedron]", "Br1": "2 Li at 2.48 Å (180° apart) and 4 Cs (2 at 3.76 and 2 at 3.93 Å)", "Br2": "1 U at 2.78 Å, 1 Li at 3.24 Å and 4 Cs (2 at 3.95, 1 at 4.02 and 1 at 4.22 Å)"}, "lowest_mixture_of_other_formulas": [{"formula": "Cs2UBr6", "space_group": "I4/mmm", "share_of_atoms": 0.6, "formation_energy_eV_per_atom": -1.912, "structure_is_from": "the Materials Project"}, {"formula": "CsLiBr2", "space_group": "P4/nmm", "share_of_atoms": 0.267, "formation_energy_eV_per_atom": -1.894, "structure_is_from": "the Materials Project"}, {"formula": "LiBr", "space_group": "P6_3mc", "share_of_atoms": 0.133, "formation_energy_eV_per_atom": -1.743, "structure_is_from": "the Materials Project"}], "energy_above_that_mixture_meV_per_atom": 16}, "notes_on_the_results": {"notes": ["Another state ties with parallel spins, which are shown by convention.", "Through its 6 Br, Li shares corners with 3 Li (Li–Br–Li 180°) and 3 U. Through its 6 Br, U shares corners with 6 Li. That count leaves out Cs.", "The LiBr in the mixture lies 7 meV per atom below its usual form, which is in space group Fm-3m (COD 9008664).", "The magnetic order is undecided, since the lowest states are too close to rank with confidence. The spins lie 7.9 Å or more apart and hardly couple, so they would be paramagnetic at all but the lowest temperatures.", "The gap depends on the order: in r²SCAN+U and on the same k-points, another state, with opposed spins and no net moment, has a gap that is 0.09 eV wider.", "Occupations of the f shells' natural orbitals, out of 1 for each spin, with U = 1 eV on uranium: U, majority 1.00 × 2, 0.15 × 2, 0.07, 0.04 × 2 and minority 0.09 × 3, 0.04 × 2, 0.03, 0.00. These 5f orbitals are found without spin–orbit coupling, which would mix them, so the real states are combinations of them.", "The electrons with a U may settle in several states, and this is the lowest that a search found in this cell.", "The band gap is indirect, from Γ to M. Both edges of the gap belong to the majority spin. The least direct gap within one spin lies at L."]}, "run_times": {"relaxation_and_ground_state": ["The learned potential PET-OMat, first guess at the structure, which DFT may not use (15 atoms): 11 s on 4 vCPUs (Intel Xeon).", "r²SCAN+U single point, 9 runs: from 17 s (15 atoms, 18 k-points, light settings) to 54 s (30 atoms, 9 k-points, spin-polarised, light settings) on 4 vCPUs (Intel Xeon), summing to 4.8 min.", "r²SCAN+U single point, 2 runs (30 atoms, spin-polarised, light settings): 33 s (24 k-points) and 37 s (18 k-points) on 16 vCPUs (Intel Xeon).", "r²SCAN+U search for the lowest filling of the orbitals, 2 runs (15 atoms, 9 k-points, spin-polarised, light settings): 16 to 49 s each on 4 vCPUs (Intel Xeon).", "r²SCAN+U relaxation, 4 runs (spin-polarised): from 51 s (15 atoms, 100 k-points, 2 steps) to 3.9 min (30 atoms, 72 k-points, 2 steps) on 16 vCPUs (Intel Xeon), summing to 7.1 min.", "r²SCAN+U single point with band energies, 3 runs (15 atoms, spin-polarised): from 24 s (18 k-points, bands at 14 k-points) to 37 s (144 k-points, bands at 44 k-points) on 16 vCPUs (Intel Xeon), summing to 97 s.", "r²SCAN+U+SOC single point with band energies, 2 runs (15 atoms, 18 k-points): 2.0 min (bands at 14 k-points) and 8.6 min (with a search for the band edges over many further k-points) on 16 vCPUs (Intel Xeon).", "Together these used 5.9 vCPU-hours."]}}